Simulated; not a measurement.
{"formula": "Cd2ZnO3", "space_group": "Imm2", "property": "refractive index and optical absorption", "method": {"name": "r²SCAN by independent particles, moved to HSE06's gap, without excitons, local fields, phonons or spin–orbit coupling", "program": "dft", "known_error": "In our tests on 54 crystals with direct gaps over 1.2 eV, it missed the refractive index measured below the gap by 3% on average, while Abbe numbers were about a quarter too high, and absorption near the edge was often only half the measured."}, "notes": ["The onsets share the error of HSE06's gap. In our tests on 31 oxides and halides of Zn, Cd, Ga, In, Ge, Sn or Sb, HSE06's gap was nearly always narrower than the measured one, by 0.55 eV on average.", "The remaining notes are on the crystal's structure and ground state.", "The gap of an oxide of Zn, Cd, In or tetravalent Sn in r²SCAN is often half the real one."], "caution": "Some of these results are doubtful; see the notes after them.", "structure": {"cell": {"a": 3.421, "b": 10.412, "c": 4.925}, "sites": [["Cd", "4d", 0, 0.3368, 0], ["Zn", "2a", 0, 0, 0.0044], ["O", "2b", 0, 0.5, 0.7156], ["O", "4d", 0, 0.1548, 0.7772]], "relaxed_in": "r²SCAN", "starting_structure": "a calculated one from the Alexandria database"}, "values": {"refractive_index_at_long_wavelengths": 2.27, "electronic_permittivity": 5.18, "refractive_index_at_589_nm": 2.17, "refractive_index_at_589_nm_by_polarisation": {"along a": 2.16, "along b": 2.17, "along c": 2.19}, "birefringence_at_long_wavelengths": 0.035, "birefringence_at_589_nm": 0.033, "abbe_number": null, "onset_of_direct_absorption_at_1_per_μm_eV": 1.27, "onset_above_band_gap_eV": 0.01, "onset_of_direct_absorption_at_10_per_μm_eV": 1.7, "direct_absorption_at_589_nm_per_μm": 12, "efficiency_of_an_ideal_solar_cell_0.5_μm_thick_by_direct_absorption_percent": 32.6}, "ground_state": {"method": "r²SCAN", "program": "dft", "energy_above_hull_meV_per_atom": 77, "magnetic_order": "none"}, "notes_on_the_results": {"notes": ["Every transition is moved up by 1.03 eV, which makes the least direct gap 1.26 eV, as in HSE06. That is also its band gap.", "The transition across r²SCAN's least direct gap, at Γ, is allowed: its Kane energy 2|p|²/m is 4.1 eV, as a mean over polarisations (4.0 along a, 4.2 along b and 4.1 along c). That is summed over the 3 transitions within about 0.03 eV of the lowest.", "The polarisations' onsets lie close together: their spread, from where one reaches 1 per μm to where all do, is 0.03 eV.", "Up to 8 eV, the mean ε₂, smoothed, has a peak of 2.7 at 1.7 eV.", "Light of 589 nm lies above the direct gap, so the index there is the real part of a complex one, which we haven't tested and which can change fast with the wavelength. The mean index doesn't rise from 656 nm to 486, where it is 2.26 and 2.04, so it has no Abbe number.", "Sunlight (AM1.5G) offers 37.1 mA/cm² above the band gap of 1.26 eV, of which a film 500 nm thick on a mirror, with no reflection at its front, absorbs 36.8. With only the radiative loss of a perfect absorber with that gap, a film's efficiency would be 32.6%. That is as uncertain as the absorption near the edge.", "The shift exceeds the gap that it corrects, so the strength of the absorption near the edge is uncertain."]}, "run_times": {"this_property": ["HSE06 single point (6 atoms, 243 k-points): 20 s on 16 vCPUs (AMD EPYC).", "r²SCAN single point with independent-particle optics, 2 runs (6 atoms, 360 k-points): 21 s (1 k-point for the optics, 8 empty bands) and 12 min (20 empty bands) on 4 vCPUs (AMD EPYC).", "Together these used 56 vCPU-minutes."]}}